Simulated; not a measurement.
{"formula": "La6Sn2TeSe3", "space_group": "C2/m", "property": "relaxed structure and formation energy", "method": {"name": "r²SCAN+rVV10", "program": "dft"}, "notes": ["A learned potential took the relaxation's first steps, and DFT finished it. No distortion of lower symmetry was looked for, except any that an order of spins or orbitals brings, so the crystal may be unstable against one.", "The values with spin–orbit coupling rest on a further run, with no atom moved. All the others leave it out.", "The hull is built from a list of measured and predicted phases of these elements, in the same method. Most of those were relaxed by a learned potential and then loosely by DFT, which in a few left the potential's cell as it was.", "The states at the Fermi level are averaged over about 0.1 eV.", "A label such as La1 counts that element's sites, in the structure's order.", "Our list of phases has no other structure of this formula, so none was compared."], "values": {"formation_energy_eV_per_atom": -1.762, "energy_above_hull_meV_per_atom": 23, "cohesive_energy_eV_per_atom": 5.34, "band_gap_eV": 0.0, "states_at_fermi_level_per_eV_per_atom": 0.38, "unenhanced_sommerfeld_coefficient_mJ_per_K2_per_mol_of_atoms": 0.91, "density_g_per_cm3": 6.28, "volume_Å3_per_atom": 31.62, "magnetic_order": "none", "formation_energy_with_spin_orbit_eV_per_atom": -1.763, "band_gap_with_spin_orbit_eV": 0.0, "states_at_fermi_level_with_spin_orbit_per_eV_per_atom": 0.39, "dimensions_of_bonding": 3, "is_polar": false, "nearest_neighbours_Å": {"La–Se": 3.08, "La–Sn": 3.15, "La–Te": 3.24}, "neighbours": {"La1": "3 Se (1 at 3.14 and 2 at 3.15 Å) and 3 Sn (2 at 3.20 and 1 at 3.21 Å)", "La2": "3 Se (1 at 3.11 and 2 at 3.14 Å), 2 Sn at 3.17 Å and 1 Te at 3.24 Å [LaSe₃Te, with angles of 88, 91, 92 and 179°]", "La3": "3 Se (2 at 3.08 and 1 at 3.13 Å), 1 Sn at 3.15 Å and 2 Te at 3.24 Å", "Sn": "6 La at 3.15 to 3.21 Å [octahedron]", "Te": "6 La at 3.24 Å [TeLa₆ octahedron]", "Se1": "6 La (4 at 3.08 and 2 at 3.14 Å) [SeLa₆ octahedron, angles 87 to 93°]", "Se2": "6 La at 3.11 to 3.15 Å [SeLa₆ octahedron, angles 88 to 94°]"}, "lowest_mixture_of_other_formulas": [{"formula": "La4SnSe3", "space_group": "I4/mmm", "share_of_atoms": 0.667, "formation_energy_eV_per_atom": -1.958, "structure_is_from": "Alexandria"}, {"formula": "La3SnTe2", "space_group": "C2/c", "share_of_atoms": 0.25, "formation_energy_eV_per_atom": -1.605, "structure_is_from": "Alexandria"}, {"formula": "LaSn", "space_group": "Cmcm", "share_of_atoms": 0.083, "formation_energy_eV_per_atom": -0.943, "structure_is_from": "the Materials Project"}], "energy_above_that_mixture_meV_per_atom": 23}, "structure": {"cell": {"a": 19.431, "b": 4.489, "c": 8.914, "beta": 102.59}, "sites": [["La", "4i", 0.1655, 0, 0.5869], ["La", "4i", 0.1708, 0, 0.0827], ["La", "4i", 0.4995, 0, 0.2624], ["Sn", "4i", 0.3346, 0, 0.6691], ["Te", "2a", 0, 0, 0], ["Se", "2c", 0, 0, 0.5], ["Se", "4i", 0.3347, 0, 0.1655]], "relaxed_in": "r²SCAN+rVV10", "before_relaxation": {"source": "a calculated one from the Alexandria database", "space_group": "C2/m", "cell": {"a": 19.485, "b": 4.5, "c": 8.939, "beta": 102.61}, "sites": [["La", "4i", 0.165, 0, 0.5873], ["La", "4i", 0.1707, 0, 0.0808], ["La", "4i", 0.499, 0, 0.2625], ["Sn", "4i", 0.3344, 0, 0.6694], ["Te", "2a", 0, 0, 0], ["Se", "2c", 0, 0, 0.5], ["Se", "4i", 0.3346, 0, 0.1661]]}}, "notes_on_the_results": {"notes": ["Through its 3 Se, La1 shares edges with 3 La, and corners with 9 La (La–Se–La 90 to 180°). Through its 1 Te and 3 Se, La2 shares edges with 5 La, and corners with 10 La (La–Se/Te–La 90 to 180°). Through its 2 Te and 3 Se, La3 shares edges with 8 La, and corners with 9 La (La–Se/Te–La 90 to 180°). That count leaves out Sn.", "The formation energy is relative to double hcp La, grey Sn, trigonal Te and trigonal Se.", "No lower state came from starting with parallel spins. The first, coarse run had moments, which died in the relaxation."], "on_the_method": {"known_error": "On compounds with a large volume per atom in our tests, it missed measured formation enthalpies by 0.06 eV per atom and volumes by 1.7% on average. Its competing phases and elements may have used any of our builds. Put on one zero, their energies agreed within 0.13 meV per atom in nine of ten, but about one magnetic run in fifty ended in another state."}}, "run_times": {"relaxation_and_ground_state": ["The learned potential PET-MAD, first guess at the structure, which DFT may not use (12 atoms): 9 s on 4 vCPUs (AMD EPYC).", "r²SCAN+rVV10 single point (12 atoms, 24 k-points, spin-polarised): 21 s on 4 vCPUs (AMD EPYC).", "r²SCAN+rVV10 single point, 4 runs (12 atoms): from 10 s (96 k-points, light settings) to 16 s (96 k-points, spin-polarised, light settings) on 16 vCPUs (AMD EPYC), summing to 52 s.", "r²SCAN+rVV10 relaxation, 2 runs (12 atoms, 108 k-points, spin-polarised, 5 steps): 33 to 37 s each on 16 vCPUs (AMD EPYC).", "r²SCAN+rVV10 single point with band energies (12 atoms, 135 k-points, bands at 204 k-points): 30 s on 16 vCPUs (AMD EPYC).", "r²SCAN+rVV10 single point with density of states (12 atoms, 64 k-points, 512-point k-mesh for the density of states): 19 s on 16 vCPUs (AMD EPYC).", "r²SCAN+rVV10+SOC single point with density of states (12 atoms, 64 k-points, 512-point k-mesh for the density of states): 95 s on 16 vCPUs (AMD EPYC).", "Together these used 73 vCPU-minutes."]}}